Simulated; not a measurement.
{"formula": "CaMoO3", "space_group": "Pnma", "property": "lattice thermal conductivity", "of": {"temperature_K": 300}, "method": {"name": "the phonons' Boltzmann equation with three-phonon, four-phonon and isotope scattering but none by spins, and wave-like tunnelling between branches, on forces from r²SCAN+U", "program": "The DFT code, phono3py 4.13 and FourPhonon 1.3, with our own scripts for the force constants", "known_error": "Our test against measurement left out runs that failed such a check."}, "notes": ["The forces are those of the antiferromagnetic state that was calculated, at 0 K. Heat that the spins carry is left out, and so is their scattering of phonons. That scattering would lower the lattice's part, above all where the spins are disordered. In our test at 300 K, MnF₂, MnO and MnTe, and NiO and Fe₂O₃ with a U, came out at 0.7 to 1.4 times their measured conductivities, but Cr₂O₃ at 3.4 times.", "Wavevectors q are in the reciprocal axes of the conventional cell.", "The remaining notes are on the crystal's structure and ground state.", "A real form can lie above another if it is made at high pressure or temperature. DFT can also misrank two forms, as r²SCAN puts rutile above anatase, and hcp Co above bcc.", "The gap in r²SCAN+U may be too narrow, but a U on Mo or W can also open a gap in a crystal that is really a metal.", "r²SCAN+U can choose the wrong magnetic order, or give one to a crystal that really has none."], "caution": "Some of these results are doubtful; see the notes after them.", "structure": {"cell": {"a": 5.666, "b": 7.728, "c": 5.479}, "sites": [["Ca", "4c", 0.054, 0.25, 0.4831], ["Mo", "4a", 0, 0, 0], ["O", "4c", 0.47, 0.25, 0.5969], ["O", "8d", 0.2102, 0.5517, 0.6932]], "relaxed_in": "r²SCAN+U (U = 2.7 eV on Mo)", "starting_structure": "a measured one from the Crystallography Open Database"}, "values": {"conductivity_W_per_m_K": null}, "ground_state": {"method": "r²SCAN+U", "program": "dft", "energy_above_hull_meV_per_atom": 6, "magnetic_order": "antiferromagnetic", "kind_of_order_is_decided_in_this_method": false}, "notes_on_the_results": {"notes": ["The conductivity isn't settled, since the fitted force constants miss the cubic forces by 46.3%, where the limit is 25%. That is a failure of the fit, which in a magnet or a metal can come of the electrons changing their state as the atoms move.", "The solution itself came to 6.97 W/(m K), as a mean over directions. That and the figures below may be far off, and count as no values. The force constants were fitted to the forces in 70 randomly displaced supercells, with Born charges found by perturbation theory with PBEsol+U, on the crystal as relaxed in that.", "By direction, the solution came to 6.84 W/(m K) along a, 6.88 along b and 7.20 along c.", "The heat capacity is 2.75 MJ/(m³ K). In displacements as large as classical thermal motion's, the cubic forces are 18% of the harmonic ones. The strongest bonds set that figure, which says little of a loosely held atom. Over all the modes, most of which carry little heat, the phonons' widths are on average 1.7% of their frequencies. Four-phonon collisions make 4% of the scattering of those that carry the heat.", "Half of the heat is carried by phonons below 87 cm⁻¹, and nine tenths below 234, in a spectrum that reaches 776. Half is carried by free paths of over 26 nm, in modes that hold 1.0% of the heat capacity. Half is carried by phonons that are faster than 3.4 km/s, and half by those that live longer than 6.7 ps. These medians follow whichever modes still carry the heat, so more scattering can raise them.", "By frequency, in steps of 50 cm⁻¹ from zero, the shares of the heat are 21, 40, 17, 8, 5, 3 and 2%, with 3% above 350. By branch, counted from the lowest at each wavevector, the first 6 carry 22, 20, 26, 5, 3 and 1%, and the other 54 together 24%.", "These are the 8 modes with the largest shares of the heat on this mesh of 315 wavevectors, each with its number of equivalent wavevectors, its frequency, speed and lifetime, and their joint share: branch 3 at q = (0, 0, 1/9), ×2, 48 cm⁻¹, 7.0 km/s, 36 ps, 4.4%; branch 3 at q = (1/7, 0, 0), ×2, 63 cm⁻¹, 7.3 km/s, 20 ps, 3.6%; branch 3 at q = (0, 1/5, 1/9), ×4, 77 cm⁻¹, 6.7 km/s, 12 ps, 2.9%; branch 3 at q = (1/7, 1/5, 0), ×4, 88 cm⁻¹, 7.0 km/s, 10 ps, 2.8%; branch 3 at q = (1/7, 0, 1/9), ×4, 82 cm⁻¹, 7.2 km/s, 9.0 ps, 2.5%; branch 3 at q = (0, 1/5, 0), ×2, 65 cm⁻¹, 7.2 km/s, 13 ps, 2.4%; branch 3 at q = (1/7, 1/5, 1/9), ×8, 99 cm⁻¹, 6.1 km/s, 6.7 ps, 2.4%; branch 1 at q = (1/7, 0, 1/9), ×4, 37 cm⁻¹, 3.5 km/s, 27 ps, 1.7%. The modes nearest Γ also stand for the longer waves that the mesh misses, so their shares, and those of the lowest frequencies, depend on the mesh.", "It would be 4% higher without four-phonon scattering, 2% higher with one isotope of each element, and the same by relaxation times. Tunnelling between modes gives 8% of it, or 0.54 W/(m K), which is left out of the shares of the heat above. Tunnelling isn't calculated again for any figure in grains, with one isotope or without four-phonon scattering. Our own correction for the longest sound waves, which phono3py's mesh samples poorly, gives 13% of the conductivity. In grains of 100 nm, whose walls scatter every phonon, it is 5.14 W/(m K), or 74% as much.", "A separate calculation of its harmonic spectrum, by frozen waves, found no imaginary mode at its own wavevectors.", "The remaining notes are on the crystal's structure and ground state.", "The crystal lies 6 meV per atom above another structure of this formula, one from the Materials Project in space group P2_1/c, which starts out like this one and relaxes to a lower minimum.", "Against the structure on which the magnetic orders were first compared, the lowest one's relaxation strains the crystal by up to 2.0% and shifts atoms by up to 0.06 Å."]}, "run_times": {"this_property": ["Drawing of randomly displaced supercells: 2 s on 4 vCPUs (AMD EPYC).", "r²SCAN+U single point, 74 runs (spin-polarised): from 40 s (60 atoms, 12 k-points) to 10 min (100 atoms, 12 k-points) on 16 vCPUs, summing to 3.3 h.", "PBEsol+U single point, 4 runs (20 atoms, spin-polarised): from 8 s (24 k-points, light settings) to 22 s (36 k-points) on 4 vCPUs, summing to 61 s.", "PBEsol+U single point (20 atoms, 180 k-points, spin-polarised): 15 s on 16 vCPUs (AMD EPYC).", "PBEsol+U search for the lowest filling of the orbitals, 2 runs (20 atoms, 18 k-points, spin-polarised, light settings): 7 s to 2.0 min each on 4 vCPUs.", "PBEsol+U relaxation (20 atoms, 36 k-points, spin-polarised, 7 steps): 10 s on 16 vCPUs (AMD EPYC).", "PBEsol+U single point with band energies, 3 runs (20 atoms, 180 k-points, spin-polarised): from 15 s (bands at 9 k-points) to 35 s (bands at 101 k-points) on 16 vCPUs (AMD EPYC), summing to 67 s.", "PBEsol+U DFPT permittivity and Born charges with their ground state (20 atoms, 96 k-points, 384-point k-mesh for the field's response in a reduced basis, spin-polarised): 4.5 min on 16 vCPUs (AMD EPYC).", "phono3py and FourPhonon, phonon Boltzmann transport with three-phonon scattering and randomly sampled four-phonon processes, after a fit of force constants to given forces (20 atoms, 315 three-phonon q-points): 4.2 min on 16 vCPUs (AMD EPYC).", "Together these used 56 vCPU-hours."]}}